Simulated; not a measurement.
{"formula": "RbLiPaSe3", "space_group": "Cmcm", "property": "magnetic ground state among collinear orders", "method": {"name": "r²SCAN+rVV10", "program": "dft", "known_error": "On compounds of Ce, Yb and the actinides in our tests, it told rightly whether a magnet has a net moment or is an antiferromagnet in 29 of 41, and gave moments to 30 of 43 that have no magnetic order. Its competing phases and elements may have used any of our builds. Put on one zero, their energies agreed within 0.13 meV per atom in nine of ten, but about one magnetic run in fifty ended in another state."}, "notes": ["The moments are spins alone, and a site's is that within a sphere whose radius is about 0.4 of its atom's shortest bond.", "The values with spin–orbit coupling rest on a further run, with no atom moved and the spins started along c. All the others leave it out.", "Few compounds of Pa have been made, so a missing competing phase is likelier than usual.", "A partly filled 5f shell has several states in r²SCAN, and a calculation can end in one that is up to 0.1 eV per atom above the lowest, with another gap and another ranking of the magnetic orders.", "The moments on protactinium are the spins alone, without the orbital moment, which opposes the spin and is usually as large or larger. The real moments on protactinium, and their order, may be quite different, or they may vanish.", "r²SCAN puts the filled 5f levels of protactinium too high and the empty ones too low, so the real gap may be much wider than r²SCAN's.", "With spin–orbit coupling a gap in r²SCAN+rVV10 is usually too narrow, so it needn't be nearer the real one than the gap without."], "caution": "Some of these results are doubtful; see the notes after them.", "values": {"magnetic_order": "antiferromagnetic", "kind_of_order_is_decided_in_this_method": true, "net_moment_μB_per_formula_unit": 0.0, "site_moments_μB": {"Pa": [0.99, -0.99]}, "with_spin_orbit": {"sizes_of_spin_moments_μB": {"Pa": 0.9}}, "without_it_on_the_same_k_points": {"sizes_of_spin_moments_μB": {"Pa": 0.99}}, "list_of_orders": [{"order": "the ground state's order (spins opposed in all of the Pa–Pa pairs at 4.27 Å, all at 5.52 Å and half at 7.58 Å)", "energy_meV_per_magnetic_atom": -3.6}, {"order": "spins opposed in all of the Pa–Pa pairs at 4.27 Å, half at 5.52 Å and half at 7.58 Å", "energy_meV_per_magnetic_atom": -2.7}, {"order": "spins opposed in none of the Pa–Pa pairs at 4.27 Å, all at 5.52 Å and none at 7.58 Å", "energy_meV_per_magnetic_atom": -1.7}, {"order": "spins opposed in all of the Pa–Pa pairs at 4.27 Å, none at 5.52 Å and half at 7.58 Å", "energy_meV_per_magnetic_atom": -1.7}, {"order": "parallel spins", "energy_meV_per_magnetic_atom": 0}]}, "structure": {"cell": {"a": 4.272, "b": 14.549, "c": 11.038}, "sites": [["Rb", "4c", 0, 0.259, 0.25], ["Li", "4c", 0, 0.5389, 0.25], ["Pa", "4a", 0, 0, 0], ["Se", "4c", 0, 0.9448, 0.25], ["Se", "8f", 0, 0.374, 0.5525]], "relaxed_in": "r²SCAN+rVV10", "starting_structure": "a calculated one from the Open Quantum Materials Database"}, "ground_state": {"method": "r²SCAN+rVV10", "program": "dft", "energy_above_hull_meV_per_atom": 0}, "notes_on_the_results": {"notes": ["By their coarse meshes of k-points, the list's energies can be several meV off.", "Spins are opposed in all of the Pa–Pa pairs at 4.27 Å and in all at 5.52 Å. The spins form alternating (112) layers, 3.3 Å apart. The pairs that Se bridges at over 140° are Pa–Se–Pa at 5.52 Å (148°), all opposed.", "This is the lowest state found from ten collinear starts. The list's distances and energies, per Pa, are from rougher runs with fewer k-points, on the structure relaxed from parallel spins. With the full k-points, and relaxed only where that promised a gain, this state lies 3.6 meV per Pa below parallel spins. Relaxing this order promised next to no gain, so its structure is the one to which the parallel start relaxed. The list leaves out further states, from −1.6 up.", "The ground state's band edges weren't searched for again with spin–orbit coupling, so its gap with that may be too wide."]}}